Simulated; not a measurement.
{"formula": "Sc5MgIn2", "space_group": "Amm2", "property": "electric field gradients and quadrupole couplings", "method": {"name": "r²SCAN", "program": "dft", "known_error": "In our tests on 74 crystals, none a known magnet or with a U, 83 quadrupole couplings lay typically 10% from the measured ones, but small ones can be far off, and in four salts with nearly degenerate d orbitals Fe's Mössbauer splittings were mostly 1.6 to 3 times too large."}, "notes": ["The gradients are for atoms at rest. Vzz is the tensor's principal value of largest size. A coupling is the size of eQVzz/h, for the isotope's tabulated quadrupole moment Q (Stone, IAEA, INDC(NDS)-0833, 2021). A site's number counts its element's sites in the structure's order.", "Spin–orbit coupling is left out, which can move the gradients at and beside In. In our tests it moved some heavy elements' by next to nothing, and Bi's in Bi₂Se₃ by over half.", "The gradients are those of the magnetic state, whose order, uneven filling of the orbitals or slight distortion can give a site a gradient or an asymmetry that the structure's symmetry forbids. Where it makes a site's atoms differ, the largest is given. An NQR line leaves out the hyperfine field of that order, which would split it.", "The remaining notes are on the crystal's structure and ground state.", "r²SCAN can give a metal moments that are too large, or that the real one lacks, and can choose the wrong order."], "caution": "Some of these results are doubtful; see the notes after them.", "structure": {"cell": {"a": 5.188, "b": 6.531, "c": 10.815}, "sites": [["Sc", "2a", 0, 0, 0], ["Sc", "4d", 0, 0.2425, 0.2497], ["Sc", "4e", 0.5, 0.2475, 0.4332], ["Mg", "2b", 0.5, 0, 0.6878], ["In", "2a", 0, 0, 0.5018], ["In", "2b", 0.5, 0, 0.1755]], "relaxed_in": "r²SCAN", "starting_structure": "a calculated one from the Open Quantum Materials Database"}, "values": {"sites": {"Sc1": {"Vzz_1e21_V_per_m2": 1.41, "asymmetry": 0.19, "isotope": "45Sc", "quadrupole_coupling_size_MHz": 7.52, "highest_NQR_line_MHz": 1.61}, "Sc2": {"Vzz_1e21_V_per_m2": -0.98, "asymmetry": 0.36, "isotope": "45Sc", "quadrupole_coupling_size_MHz": 5.22, "highest_NQR_line_MHz": 1.1}, "Sc3": {"Vzz_1e21_V_per_m2": 1.17, "asymmetry": 1.0, "isotope": "45Sc", "quadrupole_coupling_size_MHz": 6.25, "highest_NQR_line_MHz": 1.2}, "Mg": {"Vzz_1e21_V_per_m2": -0.29, "asymmetry": 0.86, "isotope": "25Mg", "quadrupole_coupling_size_MHz": 1.41, "highest_NQR_line_MHz": 0.383}, "In1": {"Vzz_1e21_V_per_m2": -3.63, "asymmetry": 0.97, "isotope": "115In", "quadrupole_coupling_size_MHz": 67.8, "highest_NQR_line_MHz": 10.4}, "In2": {"Vzz_1e21_V_per_m2": 6.05, "asymmetry": 0.05, "Vzz_axis": "along b (towards a neighbouring Mg)", "isotope": "115In", "quadrupole_coupling_size_MHz": 113, "highest_NQR_line_MHz": 18.8}}}, "ground_state": {"method": "r²SCAN", "program": "dft", "energy_above_hull_meV_per_atom": 29, "magnetic_order": "ferromagnetic", "kind_of_order_is_decided_in_this_method": false}, "notes_on_the_results": {"notes": ["By Löwdin's projections, In1's p orbital along the axis of Vzz holds 1.06 electrons, and the two across it 1.06 each on average; In2's p orbital along the axis of Vzz holds 1.06 electrons, and the two across it 1.05 each on average. These counts move charge from anions to cations, so they compare only between sites with like neighbours, and to about 0.03 electron. In our tests an imbalance of under 0.2 electron followed the gradient poorly.", "At Sc1, Sc2, Sc3 and Mg, a coarser mesh of k-points may change the gradient by up to a quarter, or by 0.04 × 10²¹ V/m² where it is small.", "Where the asymmetry is near 1, Vzz's sign and axis say little.", "The remaining notes are on the crystal's structure and ground state.", "The magnetic order is undecided, since the lowest states are too close to rank with confidence."]}, "run_times": {"this_property": ["r²SCAN single point with electric field gradients, 2 runs (8 atoms, spin-polarised): 44 s (1,100 k-points) and 2.8 min (2,160 k-points) on 16 vCPUs.", "r²SCAN single point (8 atoms, 512 k-points, spin-polarised): 30 s on 16 vCPUs (AMD EPYC).", "Together these used 65 vCPU-minutes."]}}